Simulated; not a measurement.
{"formula": "Cr(BF4)Cl", "space_group": "C2/m", "property": "band gap", "method": {"name": "HSE06, without phonons or spin–orbit coupling", "program": "dft", "known_error": "In our tests on 44 magnetic insulators of 3d metals, HSE06 missed the measured gap, mostly an edge of absorption, by 0.7 eV on average, and was usually too wide."}, "notes": ["HSE06's band edges were sought on its k-mesh, at points where the ground state's bands lie at or near their edges, and where its own levels pointed to a narrower gap. So a place that symmetry doesn't fix is usually taken from those bands, and is only rough.", "Excitations within a partly filled d shell can absorb light far below this gap.", "Coordinates of k are in the reciprocal axes of the conventional cell.", "The remaining notes are on the crystal's structure and ground state.", "r²SCAN+U+rVV10 can choose the wrong magnetic order, or give one to a crystal that really has none."], "caution": "The crystal's structure or ground state is in some doubt; see the notes after the results.", "values": {"band_gap_eV": 4.36, "gap_type": "indirect, but nearly direct", "valence_top_at": "zone-boundary point k = (0.5, 0.5, 0)", "conduction_bottom_at": "zone-boundary point k = (0, 0, 0.5)", "least_direct_gap_eV": 4.38, "least_direct_gap_at": "near k = (0.01, 0.41, −0.5)", "sizes_of_the_largest_moments_within_atomic_spheres_μB": {"Cr": 3.17}}, "structure": {"cell": {"a": 9.12, "b": 7.062, "c": 7.453, "beta": 120.41}, "sites": [["Cr", "4i", 0.2048, 0, 0.1784], ["B", "4i", 0.3883, 0, 0.7027], ["Cl", "4i", 0.0512, 0, 0.8156], ["F", "4i", 0.3521, 0, 0.492], ["F", "4i", 0.4288, 0, 0.1721], ["F", "8j", 0.1755, 0.3388, 0.26]], "relaxed_in": "r²SCAN+U+rVV10 (U = 1 eV on Cr)", "starting_structure": "a calculated one from the Alexandria database"}, "ground_state": {"method": "r²SCAN+U+rVV10", "program": "dft", "energy_above_hull_meV_per_atom": 29, "band_gap_eV": 2.46, "magnetic_order": "antiferromagnetic"}, "notes_on_the_results": {"notes": ["The remaining notes are on the crystal's structure and ground state.", "Started from a learned potential's guess instead, DFT relaxes the crystal into another form, with space group C2/m and 14.23 Å³ per atom, which is 18 meV per atom lower, and which the energy above the hull doesn't count."]}, "run_times": {"this_property": ["HSE06 single point with band energies (14 atoms, 36 k-points, bands at 6 k-points, spin-polarised): 23 s on 16 vCPUs (AMD EPYC)."]}}